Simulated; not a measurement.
{"formula": "Ba2MgSb2", "space_group": "Cmc2_1", "property": "electric field gradients and quadrupole couplings", "method": {"name": "r²SCAN+rVV10", "program": "dft", "known_error": "In our tests on 74 crystals, 83 quadrupole couplings of various elements lay typically 10% from the measured ones, and within 25% four times in five, though small ones can be far off."}, "notes": ["The gradients are for atoms at rest. Vzz is the tensor's principal value of largest size. A coupling is the size of eQVzz/h, for the isotope's tabulated quadrupole moment Q (Stone, IAEA, INDC(NDS)-0833, 2021). A site's number counts its element's sites in the structure's order.", "Spin–orbit coupling is left out, which can move the gradients at and beside Sb. In our tests it moved some heavy elements' by next to nothing, and Bi's in Bi₂Se₃ by over half.", "The remaining notes are on the crystal's structure and ground state.", "Without spin–orbit coupling, a narrow gap in r²SCAN+rVV10 of a compound of Sb, Te, Hg or Tl can be too wide as well as too narrow.", "With spin–orbit coupling a gap in r²SCAN+rVV10 is usually too narrow, so it needn't be nearer the real one than the gap without."], "caution": "Some of these results are doubtful; see the notes after them.", "structure": {"cell": {"a": 4.901, "b": 18.34, "c": 8.477}, "sites": [["Ba", "4a", 0, 0.0351, 0], ["Ba", "4a", 0, 0.2049, 0.3244], ["Mg", "4a", 0, 0.408, 0.1448], ["Sb", "4a", 0, 0.1673, 0.7211], ["Sb", "4a", 0, 0.4393, 0.7956]], "relaxed_in": "r²SCAN+rVV10", "starting_structure": "a calculated one from the Open Quantum Materials Database"}, "values": {"sites": {"Ba1": {"Vzz_1e21_V_per_m2": 6.95, "asymmetry": 0.31, "isotope": "137Ba", "quadrupole_coupling_size_MHz": 39.6, "highest_NQR_line_MHz": 20.1}, "Ba2": {"Vzz_1e21_V_per_m2": 8.77, "asymmetry": 0.38, "isotope": "137Ba", "quadrupole_coupling_size_MHz": 50.0, "highest_NQR_line_MHz": 25.6}, "Mg": {"Vzz_1e21_V_per_m2": -0.76, "asymmetry": 0.63, "isotope": "25Mg", "quadrupole_coupling_size_MHz": 3.63, "highest_NQR_line_MHz": 1.02}, "Sb1": {"Vzz_1e21_V_per_m2": -9.78, "asymmetry": 0.45, "Vzz_axis": "at 84° to its shortest bond (to Mg)", "isotope": "121Sb", "quadrupole_coupling_size_MHz": 128, "highest_NQR_line_MHz": 37.2}, "Sb2": {"Vzz_1e21_V_per_m2": 12.4, "asymmetry": 0.95, "Vzz_axis": "at 35° to its shortest bond (to Mg)", "isotope": "121Sb", "quadrupole_coupling_size_MHz": 163, "highest_NQR_line_MHz": 43.5}}}, "ground_state": {"method": "r²SCAN+rVV10", "program": "dft", "energy_above_hull_meV_per_atom": 5, "magnetic_order": "none"}, "notes_on_the_results": {"notes": ["By Löwdin's projections, Sb1's p orbital along the axis of Vzz holds 1.45 electrons, and the two across it 1.43 each on average; Sb2's p orbital along the axis of Vzz holds 1.39 electrons, and the two across it 1.40 each on average. These counts move charge from anions to cations, so they compare only between sites with like neighbours, and to about 0.03 electron. In our tests an imbalance of under 0.2 electron followed the gradient poorly.", "Where the asymmetry is near 1, Vzz's sign and axis say little.", "The remaining notes are on the crystal's structure and ground state.", "The crystal lies 5 meV per atom above another structure of this formula, one built by analogy with a form of Ba₂ZnSb₂, in space group Ibam."]}, "run_times": {"this_property": ["r²SCAN+rVV10 single point with electric field gradients (10 atoms, 144 k-points): 45 s on 4 vCPUs (AMD EPYC).", "r²SCAN+rVV10 single point (10 atoms, 144 k-points): 63 s on 4 vCPUs (AMD EPYC).", "Together these used 7.2 vCPU-minutes."]}}